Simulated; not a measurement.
{"material": "amorphous Si₁O₁.₂₂N₀.₅₂ on monolayer WS₂", "family": "amorphous insulators on monolayer channels", "design": {"channel": "WS2", "host": "Si", "guest": null, "share": 0.2, "nitrogen": 0.3}, "what": "one periodic stack of amorphous Si₁O₁.₂₂N₀.₅₂ and monolayer WS₂, with two interfaces", "formula": "W12H8N26O61S24Si48", "method": "A stack is periodic, with one perfect trigonal prismatic sheet of 12 formula units between the two faces of a film of the insulator. The film was melted and quenched alone by the learned potential PET-MAD, with every mass set to 25 u, and four hydrogens on each face, which extra anions balance (two H₂O in an oxide). Restraints kept it within 21 Å, the anions apart, and each hydrogen on an anion near its face. That potential, with D3's dispersion, laid the sheet on the film and set the stack's height. Then r²SCAN+rVV10 relaxed its atoms for up to about eight steps at Γ, and r²SCAN at one other k-point lined up the sheet and the film's middle by the potentials at their atoms. The insulator's edges are medians over 6 cells of the glass alone, which PET-MAD quenched and r²SCAN relaxed. They are from PBE0 with 1/ε∞ of exact exchange, in one snapshot of PET-MAD's zero-point and 300 K vibrations. The sheet is cut from the 2H crystal, as r²SCAN+rVV10 relaxes that. Its edges are the free sheet's in HSE06, each moved as spin–orbit coupling moves r²SCAN's. The code is our DFT code, but for the crystal, the spin–orbit shifts and the glass's ε∞, which are VASP's.", "check_against_measurements": {"summary": "This method failed its check, against 20 barriers for holes by photoemission on MoS₂ and WS₂ of one or more layers. A change of insulator was 1.31 eV off (root mean square), where 0.5 was allowed and predicting no change gives 1.28. The values were 1.0 eV off, and the worst, one each of TiO₂ and ZnO, 2.5 eV. Three changes of channel on silica were 0.95 eV off, against 0.57. Six conduction edges by internal photoemission were from 0.4 eV too low to 1.4 eV too high. These figures are from before hydrogen was tethered to the anions in the melt. The channel's gap, which the barrier for electrons subtracts, is unchecked, as are the density, the permittivity and the bonds.", "properties": {}}, "caveats": ["The barriers rest on the dipoles of the film's faces, which the potential and the assumed amount of hydrogen set, and the standard errors leave that out. The potential feels no long-range field, and nothing keeps a film unpolarised. So a stack's barriers are for the film's middle, between faces whose own can differ by 2 eV. An insulator that is grown on a sheet may meet it quite differently, and its screening of the sheet's gap isn't included.", "A stack has a gap if r²SCAN gives it over 0.3 eV at its one k-point. The others are averaged in, and the mean is unsound if they are the majority.", "By our own rule, a cell is partly crystallised if its cations' strongest Bragg peak is over half a perfect crystal's. Glassy ones have 0.15 to 0.4 of it, and some lie between.", "The hybrid's gaps of these glasses can miss those of real films by about 2 eV either way. Silica's is 9.9 eV against a measured 8.9 (Afanas'ev and Stesmans, 2000).", "The quick quench leaves defects in some films, such as molecules of water, or silicon with under four anions."], "against_photoemission": "This very pair wasn't compared. In the check's SiO₂ on monolayer WS₂, the barrier for holes is 0.97 eV above one group's measured value. In the check's SiO₂ on multilayer WS₂, the insulator's conduction edge over the channel's valence edge is 0.59 eV above one group's measured value, and the barrier for holes is 0.85 eV above one group's measured value. Nitrogen moves the valence edge, and this design may miss by another amount.", "this_stack": {"electron_barrier_ev": 2.583, "hole_barrier_ev": 1.901, "r2scan_gap_at_one_k_point_ev": 1.307}, "mean_of_all_stacks": {"electron_barrier_ev": 2.387, "hole_barrier_ev": 2.098, "percent_with_a_gap": 56.25}, "partly_crystallised": false, "strongest_bragg_peak_of_the_cations": 0.226, "closest_pair_across_without_hydrogen": {"atoms": "S–Si", "angstrom": 2.37}, "hydrogens_on_no_anion": 0, "oxygens_with_two_or_more_hydrogens": 0, "silicons_with_under_four_anions": 3, "quench_ps": 14.1, "structure_from_learned_potential": {"lattice_angstrom": [[10.97, 0.0, 0.0], [-5.485, 9.5, 0.0], [0.0, 0.0, 26.179]], "sites_fractional": [["W", 0.1469, 0.6858, 0.0706], ["S", 0.8144, 0.3538, 0.0097], ["S", 0.8136, 0.3515, 0.1293], ["W", 0.3136, 0.0188, 0.0691], ["S", 0.9805, 0.6854, 0.0106], ["S", 0.98, 0.6912, 0.13], ["W", 0.1464, 0.1853, 0.0688], ["S", 0.8138, 0.8512, 0.0087], ["S", 0.8122, 0.8523, 0.1281], ["W", 0.3127, 0.5178, 0.0691], ["S", 0.9807, 0.1863, 0.0089], ["S", 0.9797, 0.1844, 0.1286], ["W", 0.4807, 0.852, 0.0686], ["S", 0.1465, 0.5203, 0.01], ["S", 0.1468, 0.5184, 0.1294], ["W", 0.4798, 0.3511, 0.069], ["S", 0.1471, 0.0187, 0.0093], ["S", 0.1479, 0.0198, 0.1284], ["W", 0.6468, 0.6846, 0.0687], ["S", 0.3134, 0.3514, 0.0092], ["S", 0.3131, 0.3514, 0.1287], ["W", 0.8137, 0.0187, 0.0683], ["S", 0.4791, 0.6844, 0.0091], ["S", 0.4802, 0.6853, 0.1283], ["W", 0.6475, 0.1852, 0.0689], ["S", 0.3115, 0.8511, 0.0105], ["S", 0.3163, 0.8536, 0.1287], ["W", 0.813, 0.5188, 0.0704], ["S", 0.4802, 0.1842, 0.0092], ["S", 0.4808, 0.1849, 0.1287], ["W", 0.9798, 0.8538, 0.0689], ["S", 0.6473, 0.5172, 0.0101], ["S", 0.6449, 0.5183, 0.129], ["W", 0.9803, 0.3523, 0.0694], ["S", 0.6464, 0.0182, 0.0087], ["S", 0.6473, 0.018, 0.1282], ["N", 0.7853, 0.5307, 0.332], ["O", 0.3603, 0.0013, 0.3342], ["O", 0.1598, 0.9303, 0.7659], ["O", 0.6495, 0.4911, 0.6254], ["Si", 0.3694, 0.8062, 0.6647], ["O", 0.3272, 0.8612, 0.7149], ["O", 0.395, 0.3004, 0.5948], ["Si", 0.4031, 0.8056, 0.8478], ["N", 0.8965, 0.0658, 0.6207], ["O", 0.3251, 0.7811, 0.9039], ["Si", 0.737, 0.4254, 0.4974], ["N", 0.5875, 0.7271, 0.382], ["O", 0.8264, 0.0189, 0.374], ["Si", 0.9084, 0.1481, 0.3331], ["O", 0.6372, 0.3985, 0.7823], ["Si", 0.7932, 0.141, 0.6203], ["N", 0.3716, 0.7446, 0.4502], ["O", 0.2624, 0.1948, 0.7442], ["O", 0.1512, 0.5379, 0.3759], ["N", 0.7791, 0.6132, 0.8938], ["Si", 0.1188, 0.0388, 0.7388], ["N", 0.6215, 0.8855, 0.4722], ["O", 0.9384, 0.0781, 0.2833], ["Si", 0.0076, 0.7613, 0.2226], ["O", 0.8064, 0.212, 0.3258], ["Si", 0.1172, 0.6522, 0.4002], ["Si", 0.6699, 0.2081, 0.302], ["O", 0.8523, 0.4084, 0.7422], ["N", 0.1971, 0.7527, 0.5318], ["Si", 0.7749, 0.7038, 0.8409], ["Si", 0.1971, 0.4724, 0.6695], ["Si", 0.6056, 0.1403, 0.5421], ["Si", 0.6307, 0.5259, 0.7541], ["Si", 0.3172, 0.9099, 0.5575], ["O", 0.0769, 0.0531, 0.4497], ["Si", 0.2039, 0.8133, 0.758], ["O", 0.6221, 0.9529, 0.7607], ["O", 0.9007, 0.6816, 0.8149], ["Si", 0.1392, 0.4143, 0.565], ["O", 0.5929, 0.2466, 0.3541], ["Si", 0.5194, 0.7198, 0.4424], ["Si", 0.4645, 0.5586, 0.8343], ["O", 0.7, 0.2581, 0.5005], ["O", 0.0388, 0.4331, 0.6828], ["O", 0.7554, 0.6153, 0.7138], ["Si", 0.931, 0.0277, 0.8328], ["O", 0.8303, 0.0967, 0.8305], ["O", 0.2821, 0.6387, 0.659], ["O", 0.0493, 0.6403, 0.8884], ["Si", 0.9032, 0.9346, 0.6602], ["N", 0.2498, 0.5065, 0.5155], ["Si", 0.2326, 0.6465, 0.4921], ["N", 0.8837, 0.9759, 0.5209], ["O", 0.2065, 0.3948, 0.6174], ["O", 0.0025, 0.5001, 0.2782], ["Si", 0.9863, 0.1081, 0.5656], ["Si", 0.8532, 0.4918, 0.2786], ["O", 0.4779, 0.531, 0.8948], ["Si", 0.2037, 0.9572, 0.3598], ["Si", 0.9708, 0.5234, 0.7049], ["Si", 0.7282, 0.965, 0.5209], ["Si", 0.7695, 0.8496, 0.3761], ["O", 0.7804, 0.907, 0.7017], ["N", 0.881, 0.5317, 0.5384], ["O", 0.5544, 0.9479, 0.8528], ["N", 0.754, 0.47, 0.4372], ["N", 0.5885, 0.6021, 0.2882], ["O", 0.5364, 0.4538, 0.3768], ["Si", 0.9738, 0.9519, 0.2893], ["O", 0.9906, 0.8012, 0.4968], ["Si", 0.4827, 0.9232, 0.4632], ["O", 0.834, 0.7752, 0.6309], ["O", 0.0608, 0.2761, 0.3484], ["Si", 0.9185, 0.4745, 0.5958], ["N", 0.836, 0.8155, 0.3218], ["Si", 0.3261, 0.4288, 0.4794], ["O", 0.709, 0.1004, 0.6737], ["O", 0.7256, 0.3355, 0.2618], ["Si", 0.1918, 0.7894, 0.878], ["Si", 0.1936, 0.4139, 0.3718], ["Si", 0.9491, 0.9108, 0.4733], ["O", 0.6056, 0.4236, 0.5285], ["O", 0.9946, 0.9027, 0.2329], ["N", 0.1453, 0.7518, 0.2375], ["O", 0.4856, 0.4503, 0.7223], ["O", 0.0481, 0.0928, 0.8789], ["O", 0.1824, 0.9205, 0.9009], ["O", 0.8436, 0.4216, 0.8436], ["O", 0.0084, 0.0488, 0.7795], ["O", 0.3575, 0.8866, 0.6145], ["N", 0.6248, 0.6237, 0.8046], ["O", 0.0778, 0.5126, 0.5828], ["N", 0.6994, 0.0616, 0.5632], ["Si", 0.8961, 0.5797, 0.8632], ["Si", 0.2331, 0.1886, 0.4403], ["O", 0.2416, 0.4184, 0.7185], ["O", 0.4805, 0.5696, 0.4673], ["O", 0.3491, 0.412, 0.8075], ["O", 0.8325, 0.8282, 0.4297], ["O", 0.0779, 0.6614, 0.737], ["N", 0.1251, 0.7929, 0.3797], ["Si", 0.286, 0.1821, 0.5558], ["N", 0.311, 0.2687, 0.4983], ["O", 0.6667, 0.1871, 0.7996], ["Si", 0.0228, 0.6744, 0.5083], ["O", 0.4163, 0.6741, 0.8292], ["N", 0.2361, 0.3472, 0.4238], ["Si", 0.4507, 0.1081, 0.3813], ["O", 0.3383, 0.4966, 0.3381], ["O", 0.5285, 0.8373, 0.6699], ["N", 0.9105, 0.5628, 0.6489], ["O", 0.1307, 0.1191, 0.5768], ["Si", 0.6616, 0.9499, 0.7023], ["O", 0.1149, 0.0048, 0.3236], ["N", 0.2638, 0.8044, 0.8174], ["O", 0.5151, 0.0316, 0.4163], ["O", 0.0205, 0.2609, 0.5429], ["O", 0.5657, 0.0611, 0.2758], ["Si", 0.6809, 0.445, 0.3825], ["N", 0.8516, 0.6286, 0.2449], ["N", 0.061, 0.9888, 0.681], ["O", 0.841, 0.3045, 0.6074], ["O", 0.8255, 0.8666, 0.85], ["Si", 0.7532, 0.3533, 0.7916], ["O", 0.573, 0.2192, 0.5882], ["N", 0.4621, 0.9921, 0.5173], ["N", 0.3052, 0.1099, 0.4034], ["Si", 0.7624, 0.6511, 0.2955], ["Si", 0.7891, 0.6194, 0.653], ["Si", 0.6723, 0.0475, 0.8117], ["Si", 0.5063, 0.5676, 0.3463], ["N", 0.0734, 0.5977, 0.4604], ["Si", 0.5614, 0.3651, 0.5863], ["Si", 0.3307, 0.3607, 0.7477], ["O", 0.2799, 0.033, 0.5548], ["H", 0.5329, 0.532, 0.2604], ["H", 0.4683, 0.0103, 0.2879], ["H", 0.2417, 0.8114, 0.2222], ["H", 0.0787, 0.5946, 0.2637], ["H", 0.1269, 0.9602, 0.8881], ["H", 0.4383, 0.567, 0.9194], ["H", 0.1316, 0.1807, 0.871], ["H", 0.7093, 0.5666, 0.9222]]}, "structure_after_r2scan": {"lattice_angstrom": [[10.97, 0.0, 0.0], [-5.485, 9.5, 0.0], [0.0, 0.0, 26.179]], "sites_fractional": [["W", 0.155, 0.7464, 0.0725], ["S", 0.8196, 0.4139, 0.0123], ["S", 0.8199, 0.412, 0.1325], ["W", 0.3194, 0.0796, 0.0721], ["S", 0.9859, 0.7463, 0.0134], ["S", 0.987, 0.7479, 0.1316], ["W", 0.1528, 0.2465, 0.072], ["S", 0.8198, 0.9132, 0.012], ["S", 0.8191, 0.9142, 0.1324], ["W", 0.3196, 0.58, 0.072], ["S", 0.9862, 0.2467, 0.012], ["S", 0.9863, 0.2467, 0.1321], ["W", 0.4868, 0.9135, 0.072], ["S", 0.1534, 0.5803, 0.012], ["S", 0.1537, 0.579, 0.1322], ["W", 0.4861, 0.4129, 0.0725], ["S", 0.1528, 0.0797, 0.012], ["S", 0.1539, 0.0817, 0.1322], ["W", 0.6535, 0.7468, 0.0724], ["S", 0.3198, 0.4132, 0.0123], ["S", 0.3191, 0.4131, 0.1321], ["W", 0.8195, 0.0799, 0.072], ["S", 0.4872, 0.7467, 0.0121], ["S", 0.4864, 0.7466, 0.1322], ["W", 0.6532, 0.2464, 0.0723], ["S", 0.32, 0.9133, 0.0123], ["S", 0.3213, 0.9142, 0.1322], ["W", 0.8179, 0.5782, 0.0729], ["S", 0.4864, 0.2465, 0.0123], ["S", 0.4863, 0.246, 0.1323], ["W", 0.9863, 0.9155, 0.0724], ["S", 0.6529, 0.5795, 0.0129], ["S", 0.6514, 0.5794, 0.1327], ["W", 0.9869, 0.4138, 0.0721], ["S", 0.653, 0.0801, 0.012], ["S", 0.6533, 0.0799, 0.1321], ["N", 0.7829, 0.5133, 0.3292], ["O", 0.3574, 0.9844, 0.333], ["O", 0.1591, 0.9165, 0.7662], ["O", 0.6499, 0.4756, 0.6241], ["Si", 0.3674, 0.7916, 0.6644], ["O", 0.3232, 0.8436, 0.715], ["O", 0.3942, 0.2853, 0.5943], ["Si", 0.3994, 0.793, 0.8491], ["N", 0.8943, 0.0494, 0.6195], ["O", 0.3233, 0.7731, 0.9055], ["Si", 0.7349, 0.4088, 0.496], ["N", 0.5854, 0.7115, 0.3804], ["O", 0.8231, 0.0036, 0.3726], ["Si", 0.9065, 0.1333, 0.332], ["O", 0.6438, 0.3904, 0.7852], ["Si", 0.7909, 0.1245, 0.619], ["N", 0.3694, 0.7281, 0.4488], ["O", 0.2559, 0.181, 0.7453], ["O", 0.1493, 0.5204, 0.3751], ["N", 0.7727, 0.591, 0.8935], ["Si", 0.1149, 0.0227, 0.739], ["N", 0.6197, 0.8698, 0.4706], ["O", 0.9359, 0.063, 0.2823], ["Si", 0.0068, 0.7504, 0.2218], ["O", 0.8069, 0.1998, 0.3241], ["Si", 0.1143, 0.6349, 0.3989], ["Si", 0.6691, 0.1924, 0.3001], ["O", 0.8508, 0.3907, 0.741], ["N", 0.196, 0.7379, 0.5309], ["Si", 0.7741, 0.689, 0.8418], ["Si", 0.1976, 0.459, 0.6676], ["Si", 0.6039, 0.1244, 0.5407], ["Si", 0.6323, 0.512, 0.7547], ["Si", 0.3166, 0.8944, 0.5569], ["O", 0.0763, 0.0371, 0.4477], ["Si", 0.2005, 0.7975, 0.7584], ["O", 0.6224, 0.9404, 0.7606], ["O", 0.9032, 0.6706, 0.8165], ["Si", 0.1365, 0.3978, 0.5633], ["O", 0.5913, 0.2295, 0.3521], ["Si", 0.5177, 0.704, 0.4409], ["Si", 0.4654, 0.5483, 0.8336], ["O", 0.6987, 0.2418, 0.499], ["O", 0.0395, 0.418, 0.6822], ["O", 0.7556, 0.5993, 0.7136], ["Si", 0.9286, 0.0114, 0.8335], ["O", 0.8269, 0.0791, 0.8314], ["O", 0.2786, 0.6249, 0.6559], ["O", 0.0473, 0.6299, 0.8915], ["Si", 0.9019, 0.9187, 0.6599], ["N", 0.2478, 0.4904, 0.514], ["Si", 0.2306, 0.6309, 0.491], ["N", 0.8829, 0.9599, 0.5194], ["O", 0.2046, 0.3794, 0.6157], ["O", 0.9981, 0.4809, 0.2736], ["Si", 0.9849, 0.0918, 0.5647], ["Si", 0.8501, 0.4751, 0.2753], ["O", 0.4812, 0.5187, 0.8938], ["Si", 0.2017, 0.941, 0.3594], ["Si", 0.9702, 0.5077, 0.7043], ["Si", 0.7272, 0.9495, 0.5192], ["Si", 0.7668, 0.834, 0.3747], ["O", 0.7783, 0.8914, 0.701], ["N", 0.8782, 0.5161, 0.5372], ["O", 0.5506, 0.9362, 0.8528], ["N", 0.7512, 0.4522, 0.4355], ["N", 0.5868, 0.5872, 0.2862], ["O", 0.5363, 0.4397, 0.3747], ["Si", 0.973, 0.9383, 0.2896], ["O", 0.9893, 0.786, 0.4953], ["Si", 0.4805, 0.9066, 0.4618], ["O", 0.832, 0.759, 0.6303], ["O", 0.0594, 0.2591, 0.3477], ["Si", 0.9162, 0.4583, 0.5947], ["N", 0.8343, 0.7995, 0.3206], ["Si", 0.3258, 0.4135, 0.4784], ["O", 0.7057, 0.0833, 0.6722], ["O", 0.7211, 0.3178, 0.2593], ["Si", 0.1888, 0.7786, 0.8792], ["Si", 0.1925, 0.3973, 0.3707], ["Si", 0.9478, 0.8959, 0.4717], ["O", 0.6032, 0.406, 0.5274], ["O", 0.9982, 0.8924, 0.2335], ["N", 0.1398, 0.7316, 0.2357], ["O", 0.4874, 0.4299, 0.723], ["O", 0.0487, 0.0831, 0.8784], ["O", 0.1793, 0.9101, 0.9018], ["O", 0.8532, 0.4108, 0.8428], ["O", 0.0011, 0.0279, 0.7794], ["O", 0.3607, 0.8744, 0.6138], ["N", 0.6257, 0.6135, 0.804], ["O", 0.0746, 0.4955, 0.5807], ["N", 0.6976, 0.0455, 0.5618], ["Si", 0.8965, 0.5656, 0.8639], ["Si", 0.2329, 0.1732, 0.4393], ["O", 0.2492, 0.4108, 0.7162], ["O", 0.4803, 0.5548, 0.4664], ["O", 0.348, 0.4033, 0.8065], ["O", 0.8309, 0.8133, 0.4282], ["O", 0.0743, 0.6452, 0.7373], ["N", 0.1218, 0.7751, 0.3774], ["Si", 0.285, 0.1664, 0.5554], ["N", 0.3093, 0.2527, 0.4976], ["O", 0.6678, 0.1749, 0.8002], ["Si", 0.0211, 0.6593, 0.5075], ["O", 0.4155, 0.6629, 0.8308], ["N", 0.2369, 0.332, 0.4227], ["Si", 0.4499, 0.0917, 0.3797], ["O", 0.3364, 0.4796, 0.3366], ["O", 0.5252, 0.8195, 0.671], ["N", 0.9102, 0.5472, 0.6482], ["O", 0.1293, 0.1031, 0.5759], ["Si", 0.66, 0.9347, 0.7021], ["O", 0.1129, 0.9923, 0.3247], ["N", 0.2585, 0.7881, 0.8184], ["O", 0.5145, 0.0149, 0.4145], ["O", 0.0186, 0.244, 0.5412], ["O", 0.5659, 0.0427, 0.2755], ["Si", 0.6803, 0.4307, 0.3804], ["N", 0.8497, 0.6143, 0.2423], ["N", 0.0588, 0.9737, 0.6811], ["O", 0.8387, 0.2882, 0.6063], ["O", 0.8271, 0.8515, 0.8532], ["Si", 0.7573, 0.341, 0.792], ["O", 0.5712, 0.2028, 0.5869], ["N", 0.4601, 0.9757, 0.5159], ["N", 0.3057, 0.094, 0.4029], ["Si", 0.7606, 0.6356, 0.2932], ["Si", 0.7887, 0.604, 0.6527], ["Si", 0.6703, 0.0334, 0.8119], ["Si", 0.5047, 0.5526, 0.3443], ["N", 0.0719, 0.5839, 0.4594], ["Si", 0.5603, 0.349, 0.5854], ["Si", 0.3305, 0.3474, 0.7474], ["O", 0.2798, 0.0179, 0.5544], ["H", 0.5311, 0.5156, 0.2587], ["H", 0.4686, 0.9907, 0.2874], ["H", 0.2412, 0.7998, 0.227], ["H", 0.0742, 0.5787, 0.26], ["H", 0.1265, 0.9518, 0.8882], ["H", 0.4111, 0.5157, 0.9167], ["H", 0.1303, 0.1715, 0.8696], ["H", 0.6926, 0.5332, 0.9174]]}, "definitions": "The barrier for holes is the channel's valence edge less the insulator's, and that for electrons is the insulator's conduction edge less the channel's. By our own rule, the glass's valence edge passes over one filled level for every 20 anions, which in oxides usually puts it 0.2 to 0.7 eV under the highest, and with nitrogen can put it further. Its conduction edge passes over up to as many empty levels that are spread over fewer than ten atoms.", "run_times": ["r²SCAN and HSE06 on the channel in our DFT code, 2 runs (3 to 12 atoms): 22 to 28 s each on 16 vCPUs (AMD EPYC, Intel Xeon).", "melt, quench and vibrations of the glass with PET-MAD, 6 runs (118 atoms): 2,823 to 2,901 s each on 4 vCPUs (AMD EPYC).", "r²SCAN relaxation of the glass in our DFT code, 6 runs (118 atoms): 81 to 374 s each on 16 vCPUs (AMD EPYC, Intel Xeon).", "levels of the glass in our DFT code, once with HSE06 and twice with dielectric-dependent PBE0, 6 runs (118 atoms): 159 to 203 s each on 16 vCPUs (AMD EPYC).", "melt and quench of the film with PET-MAD, 16 runs (143 atoms): 2,606 to 3,207 s each on 4 vCPUs (AMD EPYC).", "relaxation of the sheet on the film with PET-MAD and D3, 16 runs (179 atoms): 209 to 434 s each on 4 vCPUs (Intel Xeon).", "r²SCAN+rVV10 relaxation of the stack in our DFT code, 16 runs (179 atoms): 82 to 171 s each on 16 vCPUs (AMD EPYC)."]}